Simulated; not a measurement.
{"formula": "Mg2C3", "space_group": "C2/m", "property": "point defect", "of": {"defect": "C vacancy", "site": ["C", "2a", 0, 0, 0]}, "method": {"name": "DD-RSH-CAM supercell at one k-point, with the atoms held where r²SCAN left them after a search in PBEsol, and corrected for its size", "program": "VASP 6.6.1, with our DFT code for the band gap and the permittivities, and pydefect 0.10.1 for the correction", "known_error": "This sort of defect wasn't checked systematically, but donors' levels deeper than 0.1 eV were 0.4 eV from measured ones on average, and anion vacancies' 0.2 eV."}, "notes": ["The remaining notes are on the crystal's structure and ground state.", "The gap in r²SCAN is typically 20 to 30% too narrow, by our tests."], "caution": "Some of these results are doubtful; see the notes after them.", "values": {"host_band_gap_eV": 2.62, "stable_charges": [2, 1, 0, -1, -2], "further_charges_may_be_stable": true, "transition_levels": [{"charges": "+2/+1", "above_valence_band_eV": 1.58, "below_conduction_band_eV": 1.04}, {"charges": "+1/0", "above_valence_band_eV": 1.61, "below_conduction_band_eV": 1.01}, {"charges": "0/-1", "above_valence_band_eV": 2.02, "below_conduction_band_eV": 0.6}, {"charges": "-1/-2", "above_valence_band_eV": 2.05, "below_conduction_band_eV": 0.56}]}, "structure": {"cell": {"a": 4.773, "b": 4.678, "c": 5.012, "beta": 104.31}, "sites": [["Mg", "4i", 0.3083, 0, 0.6984], ["C", "2a", 0, 0, 0], ["C", "4i", 0.1957, 0, 0.2386]], "relaxed_in": "r²SCAN", "starting_structure": "a calculated one from the Materials Cloud three-dimensional crystals database, as copied in the data set Massive Atomic Diversity"}, "ground_state": {"method": "r²SCAN", "program": "our DFT code", "energy_above_hull_meV_per_atom": 112, "magnetic_order": "none"}, "notes_on_the_results": {"notes": ["Charges from +2 to −2 were calculated, in a supercell of 80 atoms whose images lie 9.6 Å apart. There, at one mean-value k-point, away from Γ, VASP relaxed 17 defect structures with PBEsol, and then, with r²SCAN, the best at each charge that the defect held. A relaxation stops, often at its first step in the second functional, once it is predicted to gain under 4 meV more in the first or 8 meV in the second, and that gain is counted. One that runs out of steps may have up to 50 meV left. The size correction (after Kumagai and Oba) uses a static permittivity of 13 to 20 by axis. Of two sites it is on the one that is lowest at a charge of 0, by 0.03 eV in PBEsol. Its other charges were started only there, and on another site its levels may differ.", "VASP then ran DD-RSH-CAM on five of the defect's structures and on the perfect cell, with the atoms held. Those are the states that were stable in r²SCAN or might become so, and the hybrid hasn't tested any other charge. The valence-band top is the perfect cell's highest level, moved by r²SCAN's step from its k-point to the true top, and the gap of 2.6 eV is DD-RSH-CAM's by our DFT code. DD-RSH-CAM's share of exact exchange falls from 100% at short range to 15% at long range, which is the inverse of the crystal's electronic permittivity, and is half way between at 0.4 Å.", "As the Fermi level rises through the gap, the defect's charge seems to go from +2 to +1, then 0, then −1, then −2. (+2/+1) lies 1.58 eV above the valence-band top and 1.04 eV below the conduction-band bottom. (+1/0) lies 1.61 eV above the valence-band top and 1.01 eV below the conduction-band bottom. (0/−1) lies 2.02 eV above the valence-band top and 0.60 eV below the conduction-band bottom. (−1/−2) lies 2.05 eV above the valence-band top and 0.56 eV below the conduction-band bottom.", "Counting from the valence-band top, the study from r²SCAN's energies, in HSE06's gap of 2.3 eV, has (+2/+1) at 1.44 eV; (+1/0) at 1.55 eV; (0/−1) at 1.82 eV; (−1/−2) at 1.91 eV. That puts (+2/+1) 0.86 eV, (+1/0) 0.75 eV, (0/−1) 0.48 eV and (−1/−2) 0.39 eV below HSE06's conduction-band bottom.", "At a charge of 0, its 2 nearest C (at first 1.32 Å away) move about 0.65 Å inwards. At a charge of −1, with one unpaired electron and 58% of the atoms' spin on two C, its 2 nearest C (at first 1.32 Å away) move about 0.55 Å inwards. At a charge of +1, with one unpaired electron and 43% of the atoms' spin on two C, one C atom nearby moves 1.1 Å, into the empty site (so that the vacancy is then on that atom's site), and then has 1 C at 1.31 Å. At a charge of −2, its 2 nearest C (at first 1.32 Å away) move about 0.25 Å inwards. At a charge of +2, one C atom nearby moves 1.3 Å, into the empty site (so that the vacancy is then on that atom's site), and then has 1 C at 1.27 Å.", "At a charge of +1 and +2 the vacancy has moved from the site that is named to a neighbouring one, which may be of another kind. Only the nearest neighbours are listed, so longer bonds may be left out.", "The study in r²SCAN has these doubts, which the hybrid hasn't tested. A separate search, for the crystal's doping limits, found this defect lower, with a formation energy at the valence-band top of 8.15 eV at a charge of −3 and 10.37 eV at −4, though perhaps on another site. So a stable charge or a level may be missing or wrong here.", "The charges +1 and −1 are stable by 0.02 eV at most, which is within this method's error, so they may not all be stable.", "The remaining notes are on the crystal's structure and ground state.", "Another structure of this formula, one from the Materials Project in space group Pnnm, lies 53 meV per atom below the crystal."]}, "run_times": {"this_property": ["Our DFT code, r²SCAN DFPT permittivity and Born charges with their ground state (5 atoms, 288 k-points, further k-points of its own for the field's response): 10 s on 16 vCPUs (AMD EPYC).", "Our DFT code, RPA@r²SCAN dielectric matrix at one q-point with its ground state (5 atoms, 9 k-points, 487 empty bands, 150 eV screening cutoff): 4 s on 4 vCPUs (AMD EPYC).", "Our DFT code, DD-RSH-CAM single point (5 atoms, 192 k-points): 11 s on 16 vCPUs (AMD EPYC).", "Our DFT code, DD-RSH-CAM's screened stand-in single point with band energies (5 atoms, 192 k-points, bands at 5 k-points): 23 s on 16 vCPUs (AMD EPYC).", "Our DFT code, r²SCAN single point (5 atoms, 192 k-points): 5 s on 4 vCPUs (AMD EPYC).", "Our DFT code, HSE06 single point with band energies (5 atoms, 192 k-points, bands at 5 k-points): 20 s on 16 vCPUs (AMD EPYC).", "Our DFT code, r²SCAN single point with band energies (5 atoms, 405 k-points, bands at 4 k-points): 7 s on 4 vCPUs (AMD EPYC).", "Our DFT code, r²SCAN DFPT Γ-point phonons, permittivity and Born charges with their ground state (5 atoms, 288 k-points, further k-points of its own for the field's response): 14 s on 16 vCPUs (AMD EPYC).", "pydefect, finite-size charge corrections, 20 runs: 2 to 3 s each on 4 vCPUs (AMD EPYC), summing to 56 s.", "Its runs, timed or not, include those on the perfect crystal, and the semilocal search for the defect's structures."]}}